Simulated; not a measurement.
{"formula": "CoMnN2", "space_group": "I-42d", "property": "relaxed structure and formation energy", "method": {"name": "r²SCAN", "program": "dft", "known_error": "On magnetic metals in our tests, it missed measured formation enthalpies by 0.08 eV per atom and volumes by 2% on average. Its competing phases and elements may have used any of our builds. Put on one zero, their energies agreed within 0.13 meV per atom in nine of ten, but about one magnetic run in fifty ended in another state."}, "notes": ["A learned potential took the relaxation's first steps, and DFT finished it. No distortion of lower symmetry was looked for, except any that an order of spins or orbitals brings, so the crystal may be unstable against one.", "The hull is built from a list of measured and predicted phases of these elements, in the same method. Most of those were relaxed by a learned potential and then loosely by DFT, which in a few left the potential's cell as it was.", "In our tests the cohesive energies of 22 transition metals missed by 0.4 eV per atom on average, and a compound carries its elements' errors in proportion.", "The states at the Fermi level are averaged over about 0.1 eV.", "r²SCAN can give a metal moments that are too large, or that the real one lacks, and can choose the wrong order.", "r²SCAN puts the magnetic metals Cr, Fe and Co too low in energy beside many of their compounds, so this crystal's energy above the hull may be too high."], "values": {"formation_energy_eV_per_atom": -0.246, "energy_above_hull_meV_per_atom": 52, "cohesive_energy_eV_per_atom": 4.63, "band_gap_eV": 0.0, "states_at_fermi_level_per_eV_per_atom": 0.27, "unenhanced_sommerfeld_coefficient_mJ_per_K2_per_mol_of_atoms": 0.64, "density_g_per_cm3": 5.74, "volume_Å3_per_atom": 10.25, "magnetic_order": "ferrimagnetic", "kind_of_order_is_decided_in_this_method": true, "net_moment_μB_per_formula_unit": 0.0, "dimensions_of_bonding": 3, "is_polar": false, "nearest_neighbours_Å": {"Mn–N": 1.85, "Co–N": 1.92}, "neighbours": {"Co": "4 N at 1.92 Å [CoN₄ tetrahedron]", "Mn": "4 N at 1.85 Å, 8 Co (4 at 3.06 and 4 at 3.08 Å) and 4 Mn at 3.08 Å [MnN₄ tetrahedron]", "N": "2 Mn at 1.85 Å and 2 Co at 1.92 Å"}, "shortest_distances_of_other_pairs_Å": {"Co–Co": 3.08}, "lowest_mixture_of_other_formulas": [{"formula": "MnN", "space_group": "Fm-3m", "share_of_atoms": 0.5, "formation_energy_eV_per_atom": -0.587, "structure_is_from": "the Materials Project"}, {"formula": "N2", "space_group": "Pa-3", "share_of_atoms": 0.25, "formation_energy_eV_per_atom": -0.016, "structure_is_from": "the Materials Project"}, {"formula": "Co", "share_of_atoms": 0.25}], "energy_above_that_mixture_meV_per_atom": 52}, "structure": {"cell": {"a": 4.33, "c": 8.751}, "sites": [["Co", "4a", 0, 0, 0], ["Mn", "4b", 0, 0, 0.5], ["N", "8d", 0.2638, 0.25, 0.125]], "relaxed_in": "r²SCAN", "before_relaxation": {"source": "a calculated one from the Alexandria database", "space_group": "I-42d", "cell": {"a": 4.251, "c": 8.561}, "sites": [["Co", "4a", 0, 0, 0], ["Mn", "4b", 0, 0, 0.5], ["N", "8d", 0.2611, 0.25, 0.125]]}}, "notes_on_the_results": {"notes": ["Through its 4 N, Co shares corners with 4 Co (Co–N–Co 107°) and 8 Mn. Through its 4 N, Mn shares corners with 8 Co and 4 Mn (Mn–N–Mn 113°).", "The formation energy is relative to ferromagnetic fcc Co (lower in r²SCAN than its usual form), antiferromagnetic δ-Mn (lower in r²SCAN than its usual form) and N₂ molecules.", "Another structure of this formula, one from the Materials Project in space group R3m, lies 51 meV per atom above the crystal.", "It has no gap, as the valence and conduction bands overlap, by at least 0.55 eV."]}, "run_times": {"relaxation_and_ground_state": ["The learned potential PET-OMat, first guess at the structure, which DFT may not use (8 atoms): 9 s on 4 vCPUs (AMD EPYC).", "r²SCAN single point (8 atoms, 128 k-points, spin-polarised): 93 s on 4 vCPUs (AMD EPYC).", "r²SCAN relaxation, 2 runs (spin-polarised, 7 steps): 11 s (8 atoms, 600 k-points) and 35 s (16 atoms, 216 k-points) on 16 vCPUs (AMD EPYC).", "r²SCAN single point, 12 runs (8 atoms): from 10 s (600 k-points, light settings) to 27 s (432 k-points, spin-polarised, light settings) on 4 vCPUs (AMD EPYC), summing to 3.7 min.", "r²SCAN single point, 10 runs (16 atoms, spin-polarised): from 11 s (216 k-points, light settings) to 29 s (512 k-points) on 16 vCPUs (AMD EPYC), summing to 2.5 min.", "r²SCAN single point with band energies, 2 runs (8 atoms, 1,024 k-points, spin-polarised): 20 s (bands at 307 k-points) and 37 s (bands at 728 k-points) on 16 vCPUs (AMD EPYC).", "r²SCAN single point with band energies, 2 runs (8 atoms, 1,024 k-points, spin-polarised): 23 s (bands at 11 k-points) and 24 s (bands at 28 k-points) on 4 vCPUs (AMD EPYC).", "Together these used 93 vCPU-minutes."]}}